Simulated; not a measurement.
{"material": "amorphous SiO₂/largely crystalline HfO₂ with an oxide layer of Ag, at 10.9×10¹⁴ cations/cm²", "family": "thinner and thicker dipole layers between amorphous silica and largely crystalline hafnia", "design": {"dopant": "Ag", "codopant": null, "share": 50, "cations": 12}, "added_cations_1e14_per_cm2": {"Ag": 10.88}, "method": "Learned potentials made this structure. NEP89 quenched the two films, and PET-MAD relaxed them, and then, with every mass set to 25 u, melted the middle of the stack at 5000 K, held it at 3200 K for 4.5 ps, cooled it to 1400 K in 9 ps and then to 100 K, and relaxed it. r²SCAN at 500 eV (PAW, Γ point, dipole correction) then relaxed it for up to 12 steps, towards 0.12 eV/Å. Atoms tagged 0 stayed where the potentials put them, and those tagged 2 moved as one body. The undoped stacks' and crystalline oxides' values were calculated beforehand in the DFT code, with the same PAW files. A threshold shift is the vacuum step of a blank, which is the same stack with a layer of HfO₂, less this stack's. The blank's layer has as many cations as this one. What HSE06 adds to the blank is taken from a blank with eight. No cell was tested for whether bonds still join the silica to the hafnia.", "check_against_measurements": "At this dose the method failed its check. With La, Al and Y, mean shifts from the blank were 0.37 V off, where predicting no shift gives 0.29, though the three came out in the measured order. From the stack with no layer, which wasn't the check's zero, they were 0.20 V off. The measured values were interpolated or scaled from other doses, and the other elements and quantities are unchecked at this one. No measured shift was compared for Ag.", "limits": "There is no silicon channel, gate metal or fixed charge, and the layer was put at the interface by hand. The potentials have no explicit long-range electrostatics. PET-MAD's energies favour large dipoles more than r²SCAN's do, so it probably exaggerates differences between layers. The slab's free faces can set its gap. The melt's height is fixed by an assumed volume for each oxide, which the added thickness mostly repeats.", "note": "This is one small glass. Its step scatters from glass to glass by 0.6 to 1.2 V, depending on the layer, so only the mean of many is a prediction. A state's shares are as the DFT code divides it among the atoms, and another division would give other shares.", "zero_of_the_shifts": "The blank only adds HfO₂ to HfO₂, which should shift nothing, yet its vacuum step lies 0.41 ± 0.05 V from that of the stack with no layer, for an unknown cause. So the zero of these shifts is unsure by about that much, and those from the blank were mostly more negative than the measured ones.", "threshold_shift_of_all_cells_V": {"mean": -1.134, "standard_error": 0.082, "cells": 111, "mean_from_the_stack_with_no_layer": -0.73}, "r2SCAN": {"vacuum_step_hafnia_less_silica_eV": -0.033, "slab_gap_eV": 1.134, "highest_filled_state_shares": {"O": 0.93, "Si": 0.0, "Hf": 0.04, "Ag": 0.03}, "lowest_empty_state_shares": {"O": 0.33, "Si": 0.03, "Hf": 0.01, "Ag": 0.62}, "threshold_shift_V": -1.743, "largest_force_left_eV_per_angstrom": 0.276, "dopants": {"Ag": {"effective_coordination_number": 2.82, "oxygen_bond_angstrom": 2.267, "share_of_its_oxygens_on_Si": 0.74, "share_of_its_oxygens_on_Hf": 0.43}}, "Si_O_Si_bridges": 40, "oxygens_on_one_Si": 16, "O_O_bonds": 0}, "structure_from_the_learned_potentials": {"cell_angstrom": [10.5, 10.5, 30.0], "elements": "O Si O Si O O O O O O Si O Si O O O O Si O Si O O O Si O O Si O O O O Si Si Si O O Si O Si O O O O O O O Si Si Si O Si O Si Si O Si O O O O Si O Si Si O O O O O O Si O O Hf O O O O O O O Hf O O Hf O O Hf Hf Hf Hf O O O O O Hf O O O O O Hf O Hf Hf Hf O Hf O Hf Hf O O O Hf O Hf Hf O O O O Hf O O O O O O Hf O O Hf O O Hf O O Hf Hf O O O O Ag Ag Ag Ag O O Ag Ag Ag O O Ag Ag Ag O Ag Ag", "tags": "100011000101101101011011100110011111000111001110001001111000010000000100112112122211122211122211212112212121122112112112212212222112221121122211111111111111111111", "positions_angstrom": [[0.946, 2.972, 10.714], [8.499, 0.38, 6.719], [6.005, 5.307, 8.311], [9.253, 5.872, 7.254], [8.916, 2.743, 11.279], [7.114, 3.773, 9.975], [2.183, 1.842, 8.5], [8.112, 10.235, 8.162], [0.698, 2.908, 6.579], [6.296, 9.193, 9.862], [9.8, 2.844, 7.426], [3.66, 7.944, 12.742], [0.936, 1.729, 9.629], [5.594, 0.103, 7.693], [4.478, 7.244, 15.287], [4.208, 3.737, 13.684], [1.512, 9.627, 8.168], [0.23, 9.5, 11.24], [10.091, 1.973, 8.763], [9.463, 6.797, 10.137], [6.354, 2.55, 12.219], [7.318, 10.379, 5.707], [6.933, 1.168, 9.991], [5.859, 3.649, 13.407], [10.245, 4.305, 12.825], [7.854, 5.862, 6.422], [1.434, 7.113, 6.405], [0.739, 0.306, 10.356], [2.95, 8.365, 10.118], [1.994, 0.681, 6.139], [9.397, 4.352, 7.793], [3.186, 3.462, 14.949], [2.008, 4.345, 17.482], [0.096, 3.894, 14.386], [3.469, 1.995, 15.527], [6.451, 3.088, 14.784], [5.011, 2.874, 6.504], [5.503, 6.865, 6.204], [4.252, 7.87, 6.212], [10.448, 8.109, 10.385], [4.462, 4.015, 10.145], [2.684, 4.335, 18.932], [9.069, 6.907, 8.518], [4.816, 9.271, 5.496], [1.565, 9.223, 12.151], [10.086, 5.272, 10.446], [7.358, 2.458, 10.894], [2.5, 8.381, 8.56], [2.096, 2.129, 6.895], [8.59, 2.023, 6.697], [3.099, 9.079, 11.611], [5.71, 4.23, 5.923], [5.738, 3.947, 9.188], [3.443, 8.188, 14.392], [8.16, 6.929, 11.054], [10.149, 3.839, 11.262], [3.753, 9.747, 14.76], [1.685, 7.072, 8.024], [0.053, 6.23, 6.286], [9.991, 10.393, 6.413], [1.025, 9.971, 6.638], [6.306, 5.142, 13.004], [6.66, 10.376, 8.874], [6.28, 5.552, 6.71], [3.852, 8.416, 7.678], [5.303, 1.534, 5.622], [3.381, 3.003, 6.47], [5.571, 2.79, 8.049], [1.128, 8.597, 5.81], [9.55, 9.869, 12.25], [5.718, 0.02, 6.07], [2.946, 6.941, 5.719], [10.035, 0.258, 18.415], [9.848, 6.284, 20.311], [6.422, 9.18, 22.684], [7.686, 5.658, 17.807], [2.417, 7.792, 19.844], [6.42, 3.934, 22.686], [7.06, 9.68, 18.33], [8.173, 3.607, 24.496], [8.172, 8.859, 24.497], [4.67, 5.048, 22.979], [1.714, 3.772, 14.346], [1.077, 5.424, 20.88], [9.922, 0.74, 20.369], [9.921, 9.182, 22.681], [1.179, 1.165, 24.444], [8.171, 10.296, 22.971], [3.111, 7.069, 16.844], [2.908, 5.94, 20.21], [8.849, 9.264, 17.67], [9.924, 1.207, 22.49], [4.673, 1.165, 24.443], [2.918, 3.935, 22.686], [8.846, 0.068, 16.104], [1.39, 5.914, 17.271], [4.672, 10.295, 22.972], [3.02, 8.92, 17.558], [1.169, 3.605, 24.504], [1.258, 10.419, 20.713], [9.935, 5.081, 15.31], [6.421, 6.458, 22.494], [2.921, 7.711, 24.076], [8.261, 10.197, 20.823], [2.92, 2.458, 24.071], [2.98, 0.266, 16.395], [9.922, 2.461, 24.072], [1.107, 0.323, 16.05], [9.622, 6.11, 17.051], [1.167, 8.858, 24.498], [1.171, 5.046, 22.979], [2.856, 9.727, 19.627], [9.362, 2.53, 20.14], [2.924, 1.212, 22.484], [6.308, 3.76, 19.16], [6.509, 9.384, 20.186], [4.667, 3.605, 24.5], [8.317, 3.74, 19.019], [10.141, 1.691, 16.658], [9.924, 3.93, 22.685], [8.164, 1.168, 24.441], [4.377, 6.392, 18.365], [1.177, 6.418, 24.448], [1.17, 10.298, 22.971], [9.965, 4.991, 18.768], [2.926, 6.461, 22.492], [2.92, 9.186, 22.689], [9.921, 6.457, 22.494], [8.173, 6.417, 24.45], [3.981, 10.393, 11.661], [6.017, 5.78, 19.347], [6.419, 1.208, 22.485], [4.672, 8.855, 24.497], [6.422, 7.709, 24.076], [9.662, 7.657, 18.823], [8.196, 5.242, 20.691], [9.922, 7.714, 24.073], [6.68, 7.52, 20.013], [4.609, 9.911, 20.612], [6.419, 2.46, 24.069], [8.173, 5.047, 22.976], [4.671, 6.415, 24.454], [9.983, 2.464, 14.799], [4.7, 5.338, 20.834], [1.031, 3.113, 17.171], [6.812, 4.517, 16.262], [4.449, 5.733, 11.617], [8.523, 6.019, 13.141], [0.218, 10.288, 14.104], [8.586, 2.71, 17.374], [9.055, 7.827, 16.261], [6.166, 7.082, 9.662], [4.597, 2.44, 18.92], [7.456, 8.996, 11.814], [3.257, 0.802, 18.361], [2.087, 7.72, 15.126], [8.074, 9.107, 14.455], [7.323, 1.271, 15.261], [6.21, 7.33, 13.746], [3.223, 4.478, 16.291], [4.0, 1.932, 10.881], [5.657, 10.277, 13.358]]}, "structure_after_r2SCAN": {"cell_angstrom": [10.5, 10.5, 30.0], "elements": "O Si O Si O O O O O O Si O Si O O O O Si O Si O O O Si O O Si O O O O Si Si Si O O Si O Si O O O O O O O Si Si Si O Si O Si Si O Si O O O O Si O Si Si O O O O O O Si O O Hf O O O O O O O Hf O O Hf O O Hf Hf Hf Hf O O O O O Hf O O O O O Hf O Hf Hf Hf O Hf O Hf Hf O O O Hf O Hf Hf O O O O Hf O O O O O O Hf O O Hf O O Hf O O Hf Hf O O O O Ag Ag Ag Ag O O Ag Ag Ag O O Ag Ag Ag O Ag Ag", "tags": "100011000101101101011011100110011111000111001110001001111000010000000100112112122211122211122211212112212121122112112112212212222112221121122211111111111111111111", "positions_angstrom": [[1.098, 2.998, 10.584], [8.499, 0.38, 6.719], [6.005, 5.307, 8.311], [9.253, 5.872, 7.254], [9.092, 2.811, 11.136], [7.166, 3.765, 9.889], [2.183, 1.842, 8.5], [8.112, 10.235, 8.162], [0.698, 2.908, 6.579], [6.247, 9.182, 9.85], [9.8, 2.844, 7.426], [3.966, 7.982, 12.553], [0.957, 1.707, 9.599], [5.594, 0.103, 7.693], [5.176, 7.274, 14.972], [4.877, 4.037, 13.4], [1.512, 9.627, 8.168], [0.329, 9.479, 11.244], [10.091, 1.973, 8.763], [9.565, 6.828, 10.106], [6.652, 2.393, 12.112], [7.318, 10.379, 5.707], [7.041, 1.171, 9.898], [6.48, 3.602, 13.26], [10.639, 4.358, 12.613], [7.854, 5.862, 6.422], [1.434, 7.113, 6.405], [0.783, 0.315, 10.392], [2.982, 8.346, 10.093], [1.994, 0.681, 6.139], [9.397, 4.352, 7.793], [3.798, 3.556, 14.552], [2.706, 4.324, 17.097], [0.753, 3.857, 14.046], [4.076, 2.029, 14.924], [6.861, 2.872, 14.639], [5.011, 2.874, 6.504], [5.503, 6.865, 6.204], [4.252, 7.87, 6.212], [10.575, 8.125, 10.327], [4.526, 4.073, 10.217], [3.435, 4.243, 18.521], [9.069, 6.907, 8.518], [4.816, 9.271, 5.496], [1.669, 9.16, 12.149], [10.216, 5.315, 10.307], [7.559, 2.459, 10.739], [2.5, 8.381, 8.56], [2.096, 2.129, 6.895], [8.59, 2.023, 6.697], [3.201, 9.102, 11.535], [5.71, 4.23, 5.923], [5.738, 3.947, 9.188], [4.092, 8.231, 14.211], [8.351, 6.989, 11.138], [10.329, 3.892, 11.106], [4.482, 9.78, 14.446], [1.685, 7.072, 8.024], [0.053, 6.23, 6.286], [9.991, 10.393, 6.413], [1.025, 9.971, 6.638], [7.308, 4.878, 12.78], [6.66, 10.376, 8.874], [6.28, 5.552, 6.71], [3.852, 8.416, 7.678], [5.303, 1.534, 5.622], [3.381, 3.003, 6.47], [5.571, 2.79, 8.049], [1.128, 8.597, 5.81], [9.604, 9.814, 12.217], [5.718, 0.02, 6.07], [2.946, 6.941, 5.719], [10.733, 0.12, 17.932], [10.583, 6.193, 19.849], [7.201, 8.981, 22.173], [8.481, 5.527, 17.416], [3.299, 7.622, 18.984], [7.198, 3.734, 22.175], [7.743, 9.654, 17.845], [8.951, 3.408, 23.986], [8.95, 8.66, 23.986], [5.448, 4.849, 22.468], [2.37, 3.904, 13.856], [1.844, 5.39, 20.375], [10.724, 0.588, 19.89], [10.699, 8.982, 22.17], [1.957, 0.966, 23.933], [8.949, 10.097, 22.46], [3.901, 7.132, 16.79], [3.697, 5.822, 19.762], [9.514, 9.195, 17.188], [10.702, 1.008, 21.979], [5.451, 0.966, 23.932], [3.697, 3.735, 22.175], [9.629, -0.072, 15.571], [2.136, 5.905, 16.947], [5.451, 10.096, 22.461], [4.122, 9.08, 17.142], [1.948, 3.406, 23.993], [2.019, 10.179, 20.206], [10.672, 5.02, 15.031], [7.2, 6.258, 21.984], [3.699, 7.512, 23.565], [9.061, 10.05, 20.308], [3.699, 2.259, 23.56], [3.789, 0.414, 16.072], [10.7, 2.262, 23.561], [1.935, 0.203, 15.819], [10.364, 6.081, 16.716], [1.945, 8.659, 23.987], [1.95, 4.847, 22.468], [3.686, 9.686, 19.14], [10.231, 2.394, 19.652], [3.702, 1.012, 21.973], [7.146, 3.615, 18.737], [7.311, 9.264, 19.719], [5.445, 3.406, 23.989], [9.144, 3.568, 18.557], [10.939, 1.564, 16.215], [10.703, 3.731, 22.174], [8.943, 0.969, 23.93], [5.322, 6.262, 17.929], [1.956, 6.219, 23.937], [1.948, 10.098, 22.46], [10.741, 4.876, 18.339], [3.704, 6.262, 21.981], [3.698, 8.987, 22.178], [10.699, 6.258, 21.983], [8.952, 6.218, 23.939], [3.96, 10.48, 11.512], [6.908, 5.637, 19.028], [7.198, 1.009, 21.974], [5.451, 8.656, 23.986], [7.201, 7.51, 23.565], [10.442, 7.575, 18.304], [8.955, 5.095, 20.213], [10.7, 7.514, 23.562], [7.647, 7.428, 19.522], [5.396, 9.736, 20.144], [7.198, 2.261, 23.558], [8.952, 4.848, 22.466], [5.45, 6.216, 23.943], [10.762, 2.379, 14.404], [5.465, 5.146, 20.354], [1.77, 3.068, 16.727], [7.518, 4.394, 15.922], [4.392, 5.761, 11.666], [9.228, 6.194, 13.292], [0.916, 9.028, 14.464], [9.345, 2.53, 16.92], [9.59, 7.701, 15.769], [6.354, 6.957, 9.966], [5.382, 2.421, 18.553], [7.707, 9.354, 11.401], [3.906, 0.9, 18.069], [2.78, 7.785, 15.037], [8.544, 8.878, 14.021], [8.077, 1.196, 14.9], [6.594, 6.86, 13.342], [3.898, 4.458, 15.919], [3.983, 2.026, 10.894], [5.891, 10.81, 13.0]]}, "run_times": ["melt and quench of 2 cells with the learned potential PET-MAD, 64 runs (162 atoms): 2,714 to 6,648 s each on 4 vCPUs (AMD EPYC, Intel Xeon).", "r²SCAN relaxation, 126 runs (162 atoms): 126 to 1,139 s each on 16 vCPUs (AMD EPYC, Intel Xeon).", "HSE06 single point, 3 runs (162 atoms): 479 to 527 s each on 16 vCPUs (AMD EPYC)."]}